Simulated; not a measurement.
{"formula": "CaMgAg2", "space_group": "R-3m", "property": "plasma frequency and Fermi velocity", "method": {"name": "r²SCAN", "program": "The DFT code and BoltzTraP2 26.3.1", "known_error": "In our tests on 28 metals, its plasma frequencies missed the measured ones by 13% in the median and were mostly too high, most of all in the magnets Fe and FeSn, at 1.7 and 2.6 times the measured."}, "notes": ["BoltzTraP2 interpolated the bands from 264 irreducible k-points. The sums over the Fermi surface are at 300 K, without spin–orbit coupling. The plasma frequency is Drude's, unscreened. All electrons are taken to have one mean free path λ, which isn't calculated. Correlations that make electrons heavier are left out."], "structure": {"cell": {"a": 4.754, "c": 14.009}, "sites": [["Ca", "3a", 0, 0, 0], ["Mg", "3b", 0, 0, 0.5], ["Ag", "6c", 0, 0, 0.2153]], "relaxed_in": "r²SCAN", "starting_structure": "a calculated one from the Alexandria database"}, "values": {"plasma_frequency_eV": 6.51, "rms_fermi_velocity_1e5_m_per_s": 9.11, "resistivity_times_mean_free_path_1e-16_ohm_m2": 11.0, "lowest_plasma_frequency_eV": 5.19, "highest_plasma_frequency_eV": 7.08, "resistivity_times_mean_free_path_along_best_axis_1e-16_ohm_m2": 9.51, "resistivity_times_mean_free_path_along_worst_axis_1e-16_ohm_m2": 15.8}, "ground_state": {"method": "r²SCAN", "program": "dft", "energy_above_hull_meV_per_atom": 37, "magnetic_order": "none"}, "notes_on_the_results": {"notes": ["The plasma frequency is 7.08 eV in the ab plane and 5.19 along c, with a root mean square of 6.51. On their own k-mesh, these sums have 0.45 states per eV and atom at the Fermi level.", "The resistivity times λ is 9.51 × 10⁻¹⁶ Ω m² in the ab plane and 15.8 along c, with a harmonic mean of 11.0."]}, "run_times": {"this_property": ["r²SCAN single point with band energies, 3 runs (4 atoms, 448 k-points): from 9 s (bands at 94 k-points) to 13 s (bands at 264 k-points) on 4 vCPUs (AMD EPYC), summing to 34 s.", "BoltzTraP2, band interpolation and Boltzmann transport, 2 runs (4 atoms, 4 bands): 9 s (94 irreducible k-points) and 9 s (264 irreducible k-points) on 4 vCPUs (AMD EPYC).", "Together these used 3.5 vCPU-minutes."]}}